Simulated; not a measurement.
{"step": "SiH2N(C(CH3)(NCH3))(CH3)* → SiHN(C(CH3)(NCH3))(CH3)* + H*", "face": "CoSi(100)", "about": "Part of a network of reactions for the thermal atomic layer deposition of CoSi on itself. The slab was cut from the crystal at rev-vdW-DF2's lattice (a = 4.419 Å), and is 7.5 Å thick, with its lowest 50% of atoms held and Co and Si outermost. In rev-vdW-DF2 it had the lowest surface energy, by only 1 to 3%, of 29 endings of 6 low-index faces that aren't polar, each in its smallest cell, at chemical potentials midway between those of the film's equilibria with its two neighbouring solids. In rev-vdW-DF2's tests of this slab with Cl, CO and an adatom, a finer k-mesh than the energies' moved an energy of adsorption by up to 0.008 eV (0.5%), a wider cell (where the site was the same) by 0.005 eV (0.3%), and more held layers by 0.01 eV (0.7%), where the percentages are of those energies' mean size. The clean slab has no moment in rev-vdW-DF2, but r²SCAN+rVV10 has a magnetic state that is 20 meV an atom lower, which isn't used.", "method": "Plane-wave PAW DFT in our DFT code. rev-vdW-DF2 made the structures and vibrations, from starts that learned potentials proposed, and r²SCAN+rVV10, optB88-vdW and RPBE are single points on those structures. optB88-vdW is close kin to rev-vdW-DF2, so their agreement shows little, and RPBE has no dispersion, so it binds large fragments too weakly. A star marks what is adsorbed. Each fragment is alone in its cell on a clean face, where a film that grows is crowded and rough. Energies are electronic, with no zero-point energy unless they say so. The slab is Co48Si48, with its lowest 48 atoms held, in a cell of 1.17 nm² by 25 Å, with a dipole correction. Its k-mesh is 2×2 shifted for structures and 3×3 for energies, which are extrapolated from a Gaussian smearing of 0.2 eV. Each energy had a search for lower electronic states. rev-vdW-DF2's also tested for a magnet, and the other methods have spin only where it found one. Wavenumbers are with the slab held still, so by the reduced mass the stretch of a bond to one of its atoms is too low, by up to about half where that atom is much the lighter. Reactants and products are each at their lowest found, and apart, from runs that aren't among those timed here. Atoms count as bonded within 1.22 times the sum of their covalent radii plus 0.1 Å, and hollows of different stacking aren't told apart.", "search": "The learned potential PET-MAD began 18 scans and 40 guesses with the bonds half made, and refined the lowest, which it also tried at 24 other places. Another learned potential climbed from 32 copies of the lowest tops. DFT tried 2 of the lowest paths, and a lower one may exist. Moves between sites and conformers are taken to be faster than the step. One calculator jumped between all these structures, which is the likely cause of any warning on its trajectory's energy.", "known_errors": ["Against 15 barriers of small molecules on Ru, Rh, Ir and NiAl, derived from measurements (three are those of functionals that match molecular beams, one of them RPBE), the mean absolute error was 0.41 eV (46% of the mean size) in rev-vdW-DF2, 0.50 (55%) in r²SCAN+rVV10, 0.35 (39%) in optB88-vdW and 0.16 (18%) in RPBE. On average rev-vdW-DF2 put the 7 from the gas 0.56 eV (77%) too low, the 5 splittings on the surface 0.29 eV (31%) too low and the 3 recombinations 0.28 eV (22%) too high. In rev-vdW-DF2, 29 differences between them of over 0.2 eV (0.87 on average) were 58% off, and 86% had the right sign. So rev-vdW-DF2 missed our pass mark (0.2 eV and 25%, with differences under 50% off and 85% right in sign). RPBE met it. Trends between faces are barely tested. No measured case had a halogen, a precursor or a large ligand, or was on Mo or a silicide.", "A random 162 steps were searched again on PET-MAD alone, about three times as hard and from another seed. In rev-vdW-DF2 its top was over 0.1 eV lower (about 14% of a typical barrier) in 24, and that much higher in 11. Only 10 of the lower ones were converged saddles that lead to the products, and those were at most 0.5 eV lower.", "As a test of the program alone, VASP made r²SCAN+rVV10 single points on the same structures for 1099 steps of smaller fragments without spin. Its barriers differed from our DFT code's by a mean 0.004 eV (0.6% of their mean size), and by at most 0.03."], "outcome": "The top is a saddle that was converged on DFT's forces, with a negative curvature along its mode. DFT relaxations from its two sides gave the structures before and after it. Those could stop at 0.05 eV/Å, so either may be a shelf and no true minimum.", "top_above_the_reactants_eV": {"rev-vdW-DF2": 0.23, "r²SCAN+rVV10": 0.15, "optB88-vdW": 0.43, "RPBE": 0.43, "range": "0.28 eV, 90% of their mean size (0.28 eV without RPBE)"}, "reaction_energy_eV": {"rev-vdW-DF2": 0.32, "r²SCAN+rVV10": 0.24, "optB88-vdW": 0.48, "RPBE": 0.34, "range": "0.24 eV, 70% of their mean size (0.24 eV without RPBE)", "signs": "agree"}, "rates": {"about": "By transition-state theory, at kT/h over the highest in free energy of the top and the two sides, with no tunnelling, diffusion or count of equivalent paths. Where two fragments meet, a constant is per site, and is to be multiplied by both coverages. The adsorbate's atoms vibrate harmonically on a rigid slab, with imaginary modes and those under 50 cm⁻¹ raised to that, which understates the entropy of what is loosely bound.", "°C": [200, 300, 400], "forward": {"rev-vdW-DF2_zero_point_change_to_the_top_eV": -0.08, "rev-vdW-DF2_prefactor_over_the_top_at_300_°C_per_s": "4.6e+12", "log10_rate_constant_per_s": {"rev-vdW-DF2": [10.0, 10.6, 11.1], "r²SCAN+rVV10": [10.9, 11.4, 11.7], "optB88-vdW": [8.3, 9.2, 9.9], "RPBE": [8.8, 9.5, 10.0], "range": [2.6, 2.2, 1.8], "range_without_RPBE": [2.6, 2.2, 1.8]}}, "backward": {"rev-vdW-DF2_zero_point_change_to_the_top_eV": -0.03, "rev-vdW-DF2_prefactor_over_the_top_at_300_°C_per_s": "5.3e+12", "log10_rate_constant_per_s": {"rev-vdW-DF2": [13.0, 13.1, 13.1], "r²SCAN+rVV10": [13.0, 13.1, 13.1], "optB88-vdW": [13.0, 13.1, 13.1], "RPBE": [11.9, 12.1, 12.2], "range": [1.1, 1.0, 0.9], "range_without_RPBE": [0.0, 0.0, 0.0]}}}, "in_rev-vdW-DF2": {"apart": {"SiH2N(C(CH3)(NCH3))(CH3)*": "N to 1 Co; N to 1 Si; Si to 1 Co and 1 Si", "SiHN(C(CH3)(NCH3))(CH3)*": "N to 1 Co; N to 1 Si; Si to 2 Co and 2 Si", "H*": "H to 1 Co and 1 Si"}, "along_the_path": {"before": {"eV_against_the_top_on_the_structures_mesh": -0.04, "parting_Si16–H17_Å": 1.81, "bonded": "N to 1 Co and 1 Si; C to 1 Co; Si to 2 Co and 3 Si; H to 1 Co"}, "top": {"eV_against_the_top_on_the_structures_mesh": 0.0, "parting_Si16–H17_Å": 2.39, "bonded": "N to 1 Co and 1 Si; C to 1 Co; Si to 2 Co and 3 Si; H to 1 Co"}, "after": {"eV_against_the_top_on_the_structures_mesh": -0.03, "parting_Si16–H17_Å": 2.87, "bonded": "N to 1 Co and 1 Si; C to 1 Co; Si to 2 Co and 3 Si; H to 1 Co and 1 Si"}}, "at_the_top": {"bonds_to_the_slab_Å": {"N5–Si(s)": [1.89], "N5–Co(s)": [2.06], "C6–Co(s)": [2.3], "Si16–Co(s)": [2.25, 2.35], "Si16–Si(s)": [2.65, 2.77, 2.79], "H17–Co(s)": [1.52]}, "own_bonds_Å": {"C1–N5": 1.48, "N5–C6": 1.39, "C6–C7": 1.51, "C6–N11": 1.37, "N11–C12": 1.47, "N11–Si16": 1.81, "Si16–H18": 1.5}, "bader_charge_e": -0.35, "bader_charges_e": {"C1": 0.29, "N5": -1.35, "C6": 0.77, "C7": 0.03, "N11": -1.38, "C12": 0.32, "Si16": 1.59}, "work_function_eV": {"clean": 4.79, "with_it": 3.77}, "d_band_centre_of_the_bonded_atoms_when_clean_eV": -1.15, "largest_move_of_a_slab_atom_Å": 0.17, "wavenumbers_cm-1": "251i 75 94 110 145 164 168 216 227 238 257 288 307 346 382 397 402 412 523 543 575 638 786 855 945 994 1009 1081 1087 1097 1108 1150 1301 1319 1356 1392 1402 1416 1419 1431 1437 1446 1458 1824 2108 2889 2904 2917 2977 2993 3001 3012 3038 3065", "structure_Å": "C1 0.00 0.00 2.30; H2 -0.91 0.62 2.36; H3 0.35 -0.25 3.32; H4 -0.25 -0.93 1.78; N5 1.09 0.68 1.57; C6 1.64 1.78 2.22; C7 0.78 2.60 3.14; H8 0.88 2.26 4.19; H9 1.09 3.66 3.11; H10 -0.27 2.56 2.85; N11 3.00 1.76 2.44; C12 3.57 2.86 3.22; H13 4.65 2.71 3.31; H14 3.14 2.89 4.24; H15 3.41 3.84 2.73; Si16 4.15 0.87 1.36; H17 4.21 -1.51 1.51; H18 5.35 0.99 2.24; Si(s) 1.89 -0.13 0.05; Co(s) 0.89 2.07 0.07; Co(s) 3.47 1.42 -0.82; Si(s) 5.65 0.51 -0.78; Si(s) 5.08 3.10 0.01; Co(s) 4.07 -0.98 0.10"}}, "notes": ["In rev-vdW-DF2, r²SCAN+rVV10, optB88-vdW the top lies below the reactants or the products, so the barrier is only the rise to the higher of those."], "run_times": ["a search for a fragment's poses with the learned potential PET-MAD (114 atoms): 1,432 s on 16 vCPUs (Intel Xeon).", "a search for a step's saddles with the learned potential PET-MAD (114 atoms): 1,536 s on 16 vCPUs (AMD EPYC).", "rev-vdW-DF2 search for a saddle and its ends in our DFT code, with the learned potential PET-MAD choosing the steps (114 atoms): 1,610 s on 16 vCPUs (Intel Xeon).", "rev-vdW-DF2 relaxation of a slab in our DFT code (96 atoms): 26 s on 16 vCPUs (AMD EPYC).", "rev-vdW-DF2 single point on a slab in our DFT code, with a search for lower electronic states, 3 runs (96 to 114 atoms): 18 to 662 s each on 16 vCPUs (AMD EPYC).", "r²SCAN+rVV10 single point on a slab in our DFT code, with a search for lower electronic states, 2 runs (96 to 114 atoms): 173 to 428 s each on 16 vCPUs (AMD EPYC, Intel Xeon).", "optB88-vdW single point on a slab in our DFT code, with a search for lower electronic states, 2 runs (96 to 114 atoms): 42 to 116 s each on 16 vCPUs (AMD EPYC).", "RPBE single point on a slab in our DFT code, with a search for lower electronic states, 2 runs (96 to 114 atoms): 36 to 68 s each on 16 vCPUs (AMD EPYC, Intel Xeon).", "searches for saddles and their ends with a learned potential, and not DFT (114 atoms): 26 s on one shared H100.", "rev-vdW-DF2 force constants of an adsorbate by finite differences in our DFT code, 3 runs (114 atoms): 521 to 1,982 s each on 16 vCPUs (AMD EPYC, Intel Xeon)."]}